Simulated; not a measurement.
{"formula": "TmMnGe", "space_group": "Pnma", "property": "electric field gradients and quadrupole couplings", "method": {"name": "r²SCAN", "program": "our DFT code", "known_error": "In our tests on 74 crystals, none a known magnet or with a U, 83 quadrupole couplings lay typically 10% from the measured ones, but small ones can be far off, and in four salts with nearly degenerate d orbitals Fe's Mössbauer splittings were mostly 1.6 to 3 times too large."}, "notes": ["The gradients are for atoms at rest. Vzz is the tensor's principal value of largest size. A coupling is the size of eQVzz/h, for the isotope's tabulated quadrupole moment Q (Stone, IAEA, INDC(NDS)-0833, 2021).", "In our tests on five metals of lanthanides with 4f in the core, each relaxed in both codes, our DFT code's and VASP's gradients at atoms other than the lanthanide and Pt differed by up to a quarter, and small ones and their asymmetries by more.", "Any hyperfine field from the 4f moments of Tm is left out.", "The remaining notes are on the crystal's structure and ground state.", "Tm is calculated as trivalent, with its 4f electrons held in the core, so their moment and levels are left out. Its PAW file is pslibrary's, regenerated with an added f projector that was set by agreement with VASP.", "r²SCAN can give a metal moments that are too large, or that the real one lacks, and can choose the wrong order.", "r²SCAN's large moments on Mn made several metals' volumes over 5% too large in our tests."], "caution": "Some of these results are doubtful; see the notes after them.", "values": {"sites": {"Tm": {"Vzz_1e21_V_per_m2": null}, "Mn": {"Vzz_1e21_V_per_m2": 1.53, "asymmetry": 0.55, "isotope": "55Mn", "quadrupole_coupling_size_MHz": 12.2, "highest_NQR_line_MHz": 3.48}, "Ge": {"Vzz_1e21_V_per_m2": 5.03, "asymmetry": 0.27, "isotope": "73Ge", "quadrupole_coupling_size_MHz": 23.8, "highest_NQR_line_MHz": 3.95}}}, "structure": {"cell": {"a": 6.948, "b": 4.082, "c": 8.1}, "sites": [["Tm", "4c", 0.0306, 0.25, 0.1799], ["Mn", "4c", 0.1371, 0.25, 0.5592], ["Ge", "4c", 0.265, 0.25, 0.8763]], "relaxed_in": "r²SCAN", "starting_structure": "a measured one from the Crystallography Open Database"}, "ground_state": {"method": "r²SCAN", "program": "our DFT code", "energy_above_hull_meV_per_atom": 0, "magnetic_order_without_4f_moments": "antiferromagnetic"}, "notes_on_the_results": {"notes": ["In 10²¹ V/m², Vzz comes out as +3.21 (asymmetry 0.43) at Tm. That isn't given as a value, since the 4f electrons are frozen as a round shell, which leaves out their own gradient.", "By Löwdin's projections, Mn's d orbitals hold 5.54 electrons, and dxy + dx²−y² − (dxz + dyz)/2 − dz² is +0.08, with z along the axis of Vzz. These counts move charge from anions to cations, so they compare only between sites with like neighbours, and to about 0.03 electron. A positive imbalance makes Vzz more positive, but uneven p orbitals, which aren't counted, often outweigh it.", "At Ge, a coarser mesh of k-points may change the gradient by up to a quarter, or by 0.04 × 10²¹ V/m² where it is small.", "The gradients are those of the magnetic state, whose order, uneven filling of the orbitals or slight distortion can give a site a gradient or an asymmetry that the structure's symmetry forbids. Where it makes a site's atoms differ, the largest is given. Vzz runs from +1.11 to +1.53 at Mn, from −1.88 to +3.21 at Tm and from +4.65 to +5.03 at Ge. An NQR line leaves out the hyperfine field of that order, which would split it.", "The remaining notes are on the crystal's structure and ground state.", "In its magnetic order, a distortion strains the crystal by up to 1.1% and shifts atoms by up to 0.03 Å, which is averaged out in the structure that is given."]}, "run_times": {"this_property": ["Our DFT code, r²SCAN single point with electric field gradients, 2 runs (24 atoms, spin-polarised): 97 s (200 k-points) and 2.8 min (432 k-points) on 16 vCPUs.", "Our DFT code, r²SCAN single point (24 atoms, 192 k-points, spin-polarised): 84 s on 16 vCPUs (AMD EPYC).", "Together these used 93 vCPU-minutes."]}}